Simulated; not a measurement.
{"formula": "BaPtV2O8", "space_group": "P-3", "property": "refractive index and optical absorption", "method": {"name": "r²SCAN by independent particles, moved to HSE06's gap, without excitons, local fields, phonons or spin–orbit coupling", "program": "dft", "known_error": "In our tests on 54 crystals with direct gaps over 1.2 eV, it missed the refractive index measured below the gap by 3% on average, while Abbe numbers were about a quarter too high, and absorption near the edge was often only half the measured."}, "notes": ["If p, d or f levels of Pt form a band edge, spin–orbit coupling mixes them, which can brighten a weak or forbidden transition, though not one that parity forbids.", "If this gap lies between the filled and the empty d levels of Pt, excitations within that shell can absorb light far below it.", "The onsets share the error of HSE06's gap. We have no test on such crystals, and in our tests on nine compounds of Pd, Pt or Ir without moments, none an oxide, fluoride or chloride, HSE06 missed the measured gap by 0.3 eV on average, either way.", "Coordinates of k are in the reciprocal axes of the conventional cell.", "The remaining notes are on the crystal's structure and ground state.", "In our tests on thirteen oxides of pentavalent V, the gap in r²SCAN was from 13% narrower than the measured one to 30% wider, and more often wider.", "With spin–orbit coupling a gap in r²SCAN is usually too narrow, so it needn't be nearer the real one than the gap without."], "caution": "Some of these results are doubtful; see the notes after them.", "structure": {"cell": {"a": 5.182, "c": 7.446}, "sites": [["Ba", "1a", 0, 0, 0], ["Pt", "1b", 0, 0, 0.5], ["V", "2d", "1/3", "2/3", 0.2747], ["O", "2d", "1/3", "2/3", 0.0525], ["O", "6g", 0.0439, 0.3184, 0.3352]], "relaxed_in": "r²SCAN", "starting_structure": "a calculated one from the Alexandria database"}, "values": {"refractive_index_at_long_wavelengths": 2.17, "electronic_permittivity": 4.69, "refractive_index_at_589_nm": 2.26, "refractive_index_at_589_nm_by_polarisation": {"across c": 2.27, "along c": 2.23}, "birefringence_at_long_wavelengths": 0.012, "birefringence_at_589_nm": 0.04, "abbe_number": 17, "onset_of_direct_absorption_at_1_per_μm_eV": 3.69, "onset_above_band_gap_eV": 0.07, "onset_of_direct_absorption_at_10_per_μm_eV": 3.75, "direct_absorption_at_589_nm_per_μm": 0, "efficiency_of_an_ideal_solar_cell_0.5_μm_thick_by_direct_absorption_percent": 0.6}, "ground_state": {"method": "r²SCAN", "program": "dft", "energy_above_hull_meV_per_atom": 12, "magnetic_order": "none"}, "notes_on_the_results": {"notes": ["Every transition is moved up by 1.24 eV, which makes the least direct gap 3.69 eV, as in HSE06. The band gap in HSE06 is 3.62 eV, and without phonons nothing is absorbed between the two.", "The transition across r²SCAN's least direct gap, at a point near k = (0.38, −0.2, 0.36), is weak: its Kane energy 2|p|²/m is 0.15 eV, as a mean over polarisations (0.22 across c and 0.00 along c). No transition at that point up to 3.0 eV higher has a mean Kane energy of 1 eV. But absorption is strong just above that gap, so the transition across the least direct gap doesn't describe the edge.", "The polarisations' onsets lie close together: their spread, from where one reaches 1 per μm to where all do, is 0.07 eV.", "Up to 11 eV, the mean ε₂, smoothed by 0.1 eV, has peaks of 3.4 at 3.9 eV, 5.6 at 5.1 eV, 7.7 at 6.3 eV and 6.9 at 7.7 eV.", "Spin–orbit coupling, which is left out, narrows the least direct gap by 0.13 eV, and may move the onsets by as much."]}, "run_times": {"this_property": ["HSE06 single point with band energies (12 atoms, 48 k-points, bands at 5 k-points): 15 s on 16 vCPUs (AMD EPYC).", "r²SCAN single point with independent-particle optics (12 atoms, 150 k-points, 75-point k-mesh for the optics, 109 bands, k·p interpolation between the k-points): 37 s on 4 vCPUs (AMD EPYC).", "r²SCAN single point with independent-particle optics (12 atoms, 150 k-points, 1 k-point for the optics, 38 empty bands): 16 s on 4 vCPUs (AMD EPYC).", "Together these used 7.5 vCPU-minutes."]}}